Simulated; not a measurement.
{"formula": "CdCl2", "space_group": "R-3m", "property": "the optical frequencies, with the atoms that move in each", "method": {"name": "lattice dynamics at Γ, starting from the crystal as relaxed in r²SCANh", "program": "our DFT code", "run_in": "r²SCANh", "as_run": ["Our DFT code calculated the vibrations at Γ by perturbation theory in r²SCANh, for the relaxed crystal."], "in_general": "The harmonic frequencies at the zone centre of the primitive cell are calculated in the ground state's own method and magnetic order, for a metal or an insulator. They leave out the longitudinal shift, anharmonicity and the rest of the zone, so they can't show that a crystal is stable. Against 15 or more crystals' measurements, r²SCAN's and HSE06's highest frequency was typically 2 or 3% off, more if soft. Our DFT code gives the force constants, or VASP the forces on displaced atoms, from which our own scripts take them. The scripts impose the crystal's symmetry and the acoustic sum rule, and find the modes."}, "notes": ["Our DFT code calculated the vibrations at Γ by perturbation theory in r²SCANh, for the relaxed crystal."], "values": {"lowest_optical_vibration_at_Γ_in_cm⁻¹": 131, "highest_vibration_at_Γ_without_the_longitudinal_shift_in_cm⁻¹": 224}, "structure": {"cell": {"a": 3.86, "c": 18.366}, "sites": [["Cd", "3a", 0, 0, 0], ["Cl", "6c", 0, 0, 0.2558]], "relaxed_in": "r²SCANh", "starting_structure": "a measured one from the Crystallography Open Database"}, "notes_on_the_results": {"notes": ["Optical vibrations at Γ in cm⁻¹, each with the element that has the largest share of its kinetic energy: 131 (×2, 100% Cl), 153 (×2, 61% Cl), 208 (61% Cl), 224 (100% Cl). In a polar crystal these are the transverse frequencies.", "Each element's frequency in cm⁻¹, if one of its atoms moved in every primitive cell, all in step, with the other atoms held, as a root mean square over sites and directions: Cd 108 and Cl 153. That leaves out the forces between an atom and its own copies, the nearest 3.9 Å away, so an atom that moved alone could be far faster. The root mean square of all the frequencies at Γ, with the three acoustic ones as zero, is 139 cm⁻¹."]}, "run_times": {"this_calculation": ["Our DFT code, r²SCANh DFPT Γ-point phonons with their ground state (3 atoms, 108 k-points): 38 s on 16 vCPUs (AMD EPYC)."]}}